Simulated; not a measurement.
{"formula": "RhVTe4", "space_group": "Cm", "property": "magnetic moments under pressure", "method": {"name": "r²SCAN+rVV10, from cells of slightly less and more volume with the shape and atoms relaxed, at 0 K", "program": "dft", "known_error": "In our tests of r²SCAN on three strongly magnetic metals, the net moment's fall with pressure was within 12% of the measured one in two of them, but three times too small in YFe₂, and in 29 crystals whose d ln m/d ln V was 1 or more, another meta-GGA found no magnetic order in half, and typically differed by a factor of two in the rest."}, "notes": ["Its molecules, chains or layers are only weakly bound to one another, so the modulus, and any slope per GPa, is rough.", "The values leave out spin–orbit coupling.", "The remaining notes are on the crystal's structure and ground state.", "r²SCAN+rVV10 can give a metal moments that are too large, or that the real one lacks, and can choose the wrong order."], "values": {"log_moment_slope_with_log_volume": 0.61, "hydrostatic_bulk_modulus_GPa": 36.5}, "structure": {"cell": {"a": 13.593, "b": 3.828, "c": 6.31, "beta": 113.24}, "sites": [["Rh", "2a", 0, 0, 0], ["V", "2a", 0.4869, 0, 0.587], ["Te", "2a", 0.0987, 0, 0.4618], ["Te", "2a", 0.3919, 0, 0.1073], ["Te", "2a", 0.6377, 0, 0.9906], ["Te", "2a", 0.8488, 0, 0.5773]], "relaxed_in": "r²SCAN+rVV10", "starting_structure": "a calculated one from the Alexandria database"}, "ground_state": {"method": "r²SCAN+rVV10", "program": "dft", "energy_above_hull_meV_per_atom": 69, "magnetic_order": "antiferromagnetic"}, "notes_on_the_results": {"notes": ["With 2% less and more volume (steps of 0.02 in ln V), and the shape and atoms relaxed, in the same magnetic order, the pressure changes by +0.79 and −0.67 GPa, which is a bulk modulus of 36.5 GPa. Each 1% of volume changes a by 0.56%, b by 0.12% and c by 0.16%, and the angles too.", "The integral of the spin density's size, which is 0.38 μB per atom, changes by −1.26% when squeezed and by +1.19% when stretched, so d ln m/d ln V is 0.61.", "The remaining notes are on the crystal's structure and ground state.", "Another structure of this formula, one built by analogy with a form of TaRhTe₄, in space group Pmn2_1, lies 11 meV per atom below the crystal."]}, "run_times": {"this_property": ["r²SCAN+rVV10 relaxation in a fixed cell, 9 runs (12 atoms, 288 k-points, spin-polarised): from 46 s (3 steps) to 88 s (5 steps) on 16 vCPUs (AMD EPYC), summing to 9.1 min."]}}